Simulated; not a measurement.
{"molecule": "CoCl2(NHMe2)", "what": "The cross section and rate for the ionisation of dichloro(dimethylamine)cobalt by electrons, with its polarisability, in the gas", "formula": "C2H7Cl2CoN", "ligands": {"NHMe2": "dimethylamine"}, "about": "Each species is calculated as one molecule in vacuum, in its lowest form found. Molecules are chosen to fill series, and some have never been made.", "series": ["The ions of MCl2(NHMe2), in the gas", "The ions of CoCl2L (L neutral), in the gas"], "method": {"structure": "The lowest form found of the neutral, a quartet, from starts that the learned potential OrbMol-v2 proposed. It was relaxed in ωB97X-D3(BJ), in PySCF.", "cross_section": "The binary-encounter-Bethe (BEB) model of Kim and Rudd (Phys. Rev. A 50, 3954), a formula with no fitted constant, on the binding and kinetic energies of Hartree–Fock orbitals from PySCF 2.15.1. Those are in def2-TZVP. The level with the largest share (49%) of the orbital that ωB97X-D3(BJ)'s ion lacks is moved to ωB97M-V's vertical ionisation energy, as is any that lies above that, and the others keep Hartree–Fock's energies, which are often too deep. The rates depend strongly on those levels, so they're rougher than the peak. It's the total over all the ions that a collision gives, but leaves out excitation followed by autoionisation. Orbitals of like energies are listed together. Atoms beyond Ne have that basis uncontracted, and SBKJC core potentials, after Huo and Kim (Chem. Phys. Lett. 319, 576). Ionisation from those cores is left out.", "on_G₀W₀'s_levels": "The same sum, on ωB97X-D3(BJ)'s orbitals in that basis, with their binding energies from PySCF's G₀W₀ (density-fitted, by analytic continuation), and with no level moved. Each estimates a band of the photoelectron spectrum, without spin–orbit coupling, though beyond about 20 eV a real band often breaks up into satellites. Levels that DFT puts deeper than 40 eV only keep DFT's energies, and are marked so. A level's make-up is Löwdin's, in the free atoms' orbitals. Each spin has levels of its own, which only roughly stand for the ion's multiplets.", "dipole_and_polarisability": "ωB97M-V without its VV10 term, in PySCF, with all electrons in x2c-TZVPPall and diffuse functions. The polarisability is the electronic part alone, from the dipole in small static fields."}, "checks_against_measurements": ["On 1 measured peak cross section of a transition metal's compound, BEB on Hartree–Fock's levels is off by 0.30 Å² (2.0%), but that is too few to judge. BEB on G₀W₀'s levels is off by 9.7%.", "The rates, and the cross sections away from the peak, aren't checked.", "On 23 measured first photoelectron bands of transition metals' compounds (mostly closed shells), G₀W₀ is off by a mean of 0.25 eV (2.6%) and at most 0.7 eV, which passes the limit of 5% that was set beforehand. Their deeper levels aren't checked.", "On 16 measured polarisabilities (of hydrides, halides, three metallocenes and OsO4), ωB97M-V is off by a mean of 0.31 Å³ (3.6%), which passes the limit of 6% that was set beforehand, as do its trends. It had no case like this one, so this counts as unchecked."], "vertical_ionisation_energy_eV": {"ωB97M-V": 9.42, "PBE0-D3(BJ)": 9.02, "r²SCAN-D4": 8.52, "B2GP-PLYP-D3(BJ)": 9.34, "CCSD(T)": 9.24}, "Hartree–Fock_orbitals_[binding_eV,kinetic_eV,electrons]": [[11.2, 42.0, 2], [11.3, 31.9, 3], [11.7, 22.5, 3], [12.2, 31.5, 2], [12.3, 26.5, 1], [12.8, 37.2, 1], [13.6, 36.9, 2], [15.3, 35.1, 3], [15.5, 33.1, 1], [15.8, 188.7, 1], [16.0, 173.6, 1, "moved to the ionisation energy"], [16.1, 29.2, 2], [17.5, 55.7, 1], [17.7, 41.8, 1], [18.3, 91.6, 1], [18.5, 28.8, 1], [18.6, 143.3, 1], [18.8, 199.8, 1], [19.7, 98.7, 1], [19.8, 33.8, 1], [20.1, 218.1, 1], [20.2, 194.1, 1], [20.7, 163.0, 1], [24.9, 38.7, 2], [27.2, 37.2, 2], [27.9, 15.4, 3], [28.2, 18.7, 1], [34.6, 47.3, 2], [77.7, 113.8, 3], [87.7, 116.3, 3], [121.7, 60.1, 1], [130.1, 60.9, 1], [307.3, 436.0, 4], [425.3, 601.9, 2]], "BEB_cross_section_Å²": {"10 eV": 0.0116, "12 eV": 0.28, "15 eV": 2.06, "20 eV": 5.5, "30 eV": 10.7, "50 eV": 15.2, "70 eV": 16.4, "100 eV": 16.2, "200 eV": 13.2, "500 eV": 8.03, "1000 eV": 4.96}, "its_peak": {"eV": 78, "Å²": 16.4}, "BEB_rate_coefficient_for_Maxwellian_electrons_m³_per_s": {"kT = 2 eV": {"value": 2.8e-16, "with_the_methods'_highest_and_lowest_ionisation_energies": [2.8e-16, 3e-16]}, "kT = 3 eV": {"value": 2.7e-15, "with_the_methods'_highest_and_lowest_ionisation_energies": [2.7e-15, 2.8e-15]}, "kT = 5 eV": {"value": 1.9e-14, "with_the_methods'_highest_and_lowest_ionisation_energies": [1.9e-14, 2e-14]}, "kT = 10 eV": {"value": 1.1e-13, "with_the_methods'_highest_and_lowest_ionisation_energies": [1.1e-13, 1.1e-13]}}, "on_G₀W₀'s_levels": {"G₀W₀_levels_[binding_eV,kinetic_eV,electrons,make-up]": [[9.8, 97.5, 1, "60% Cl 3p, 36% Co 3d"], [10.0, 78.3, 1, "54% Cl 3p, 20% N 2p"], [10.2, 79.9, 1, "71% Cl 3p, 28% Co 3d"], [10.5, 50.6, 2, "90% Cl 3p"], [11.1, 25.0, 3, "96% Cl 3p"], [11.2, 44.8, 1, "85% Cl 3p"], [11.4, 32.8, 1, "78% Cl 3p"], [11.5, 128.0, 1, "60% Co 3d, 34% Cl 3p"], [11.6, 28.7, 1, "95% Cl 3p"], [11.7, 82.4, 1, "35% Cl 3p, 32% Co 3d"], [11.9, 71.3, 1, "27% N 2p, 25% Cl 3p"], [12.2, 89.1, 1, "28% Co 3d, 22% Cl 3p"], [12.8, 209.4, 1, "95% Co 3d"], [13.0, 67.8, 1, "56% Cl 3p, 27% Co 3d"], [13.5, 151.4, 1, "67% Co 3d"], [14.1, 169.0, 1, "75% Co 3d"], [14.5, 60.2, 1, "34% C 2p, 32% H 1s"], [14.5, 160.2, 2, "70% Co 3d"], [14.6, 33.8, 3, "50% C 2p, 35% H 1s"], [15.1, 68.4, 1, "46% C 2p, 27% H 1s"], [15.3, 28.3, 1, "60% C 2p, 36% H 1s"], [16.6, 38.4, 2, "44% C 2p, 31% N 2p"], [17.2, 28.9, 1, "46% C 2p, 25% N 2p"], [17.3, 37.8, 1, "42% C 2p, 28% N 2p"], [18.4, 34.6, 2, "36% N 2p, 32% C 2p"], [22.5, 39.0, 2, "35% H 1s, 28% C 2s"], [23.7, 15.8, 4, "93% Cl 3s"], [24.3, 38.4, 2, "48% C 2s, 30% H 1s"], [30.0, 48.2, 2, "48% N 2s"], [68.4, 113.8, 3, "100% Co 3p", "DFT's"], [72.7, 115.4, 3, "100% Co 3p", "DFT's"], [106.7, 59.9, 1, "99% Co 3s", "DFT's"], [110.7, 60.5, 1, "99% Co 3s", "DFT's"], [281.2, 435.5, 4, "99% C 1s", "DFT's"], [394.3, 601.4, 2, "100% N 1s", "DFT's"]], "BEB_cross_section_Å²": {"10 eV": 0.00652, "12 eV": 0.601, "15 eV": 2.53, "20 eV": 6.22, "30 eV": 11.8, "50 eV": 16.7, "70 eV": 18.0, "100 eV": 17.9, "200 eV": 14.8, "500 eV": 9.06, "1000 eV": 5.6}, "its_peak": {"eV": 81, "Å²": 18.1}, "BEB_rate_coefficient_for_Maxwellian_electrons_m³_per_s": {"kT = 2 eV": 3.8e-16, "kT = 3 eV": 3.3e-15, "kT = 5 eV": 2.2e-14, "kT = 10 eV": 1.2e-13}, "agreement": "Its first level, at 9.80 eV, is 4% above ωB97M-V's vertical ionisation energy. Its peak is 10% above that on Hartree–Fock's levels, and its rate at kT = 3 eV is 23% above theirs."}, "in_ωB97M-V": {"dipole_moment_D": 5.94, "mean_polarisability_Å³": 13.4}, "atoms_in_ωB97X-D3(BJ)_Å": "Co 0.000 0.000 0.000; Cl -0.190 0.513 -2.097; Cl -0.756 -0.776 1.869; C 2.137 1.998 0.269; N 1.946 0.548 0.451; C 2.907 -0.248 -0.335; H 1.435 2.544 0.915; H 1.923 2.254 -0.778; H 3.168 2.303 0.516; H 2.052 0.319 1.436; H 2.758 -1.316 -0.122; H 2.720 -0.072 -1.404; H 3.948 0.028 -0.096", "run_times": ["ωB97X-D3(BJ) relaxations of a neutral species, with its vibrations, and its single points in four functionals and with spin–orbit coupling, and its ions at that structure, its Hartree–Fock orbitals and its dipole in small fields, in PySCF (13 atoms): 1,509 s on 8 vCPUs (Intel Xeon).", "ωB97X-D3(BJ) single points of a neutral and its cation, with the neutral's Hartree–Fock orbitals and G0W0 levels, in PySCF (13 atoms): 183 s on 4 vCPUs (Intel Xeon)."]}